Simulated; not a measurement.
{"formula": "WO3", "space_group": "P2_1/c", "property": "point defect", "of": {"defect": "Ta on W's site", "site": ["W", "4e", 0.0331, 0.0301, 0.2807]}, "method": {"name": "HSE06 supercell at one k-point, with the atoms relaxed from where r²SCAN left them after a search in PBEsol, and corrected for its size, with r²SCAN's changes of energy in a larger supercell of 128 atoms", "program": "VASP 6.6.1, with our DFT code for the band gap and the permittivities, and pydefect 0.10.1 for the correction", "known_error": "Only two deep acceptors' levels were checked, which were 0.06 and 0.13 eV deeper than measured; those tests had no larger supercell and no relaxation in the hybrid."}, "notes": ["Where Ta has a partly filled d or f shell, its levels are less sure, since its starting structures and spins are r²SCAN's, and a hybrid too can misplace such a shell.", "Only the nearest neighbours are listed, so longer bonds may be left out. An element's sites are numbered in the order in which the structure lists them.", "In such a compound of W, HSE06's gap may be too wide as well as too narrow, and the levels' depths err with it.", "The remaining notes are on the crystal's structure and ground state.", "The gap in r²SCAN is typically 20 to 30% too narrow, by our tests."], "caution": "Some of these results are doubtful; see the notes after them.", "structure": {"cell": {"a": 7.341, "b": 7.554, "c": 10.603, "beta": 133.12}, "sites": [["W", "4e", 0.0331, 0.0301, 0.2807], ["W", "4e", 0.4688, 0.5255, 0.7168], ["O", "4e", 0.0229, 0.2406, 0.7353], ["O", "4e", 0.2134, 0.0106, 0.9951], ["O", "4e", 0.2238, 0.0355, 0.5055], ["O", "4e", 0.2787, 0.5339, 0.2787], ["O", "4e", 0.2801, 0.5336, 0.7807], ["O", "4e", 0.5026, 0.7405, 0.2206]], "relaxed_in": "r²SCAN", "starting_structure": "a measured one from the Crystallography Open Database"}, "values": {"host_band_gap_eV": 2.9, "stable_charges": null, "transition_levels": [{"charges": "+2/-1", "above_valence_band_eV": null, "below_conduction_band_eV": null}]}, "ground_state": {"method": "r²SCAN", "program": "our DFT code", "energy_above_hull_meV_per_atom": 0, "magnetic_order": "none"}, "notes_on_the_results": {"notes": ["Charges from +3 to −1 were calculated, in a supercell of 64 atoms whose images lie 10.5 Å apart. There, at one mean-value k-point, away from Γ, VASP relaxed 107 defect structures with PBEsol, and then, with r²SCAN, the best at each charge that the defect held. A relaxation stops, often at its first step in the second functional, once it is predicted to gain under 4 meV more in the first or 8 meV in the second, and that gain is counted. One that runs out of steps may have up to 50 meV left. The size correction (after Kumagai and Oba) uses a static permittivity of 11 to over 200 by axis. Each of two sites of W had its own search through the charges. The numbers here are for the site W1, on which the defect costs least in r²SCAN, to within 0.05 eV, at a charge of +2.", "VASP then relaxed the perfect cell and six of the defect's structures in HSE06, on the same lattice. The perfect cell's atoms moved by up to 0.07 Å, which gained 0.17 eV, and the defect's structures were given the same moves beforehand. The valence-band top is the perfect cell's highest level, moved by r²SCAN's step from its k-point to the true top, and the gap of 2.9 eV is HSE06's by our DFT code. These values leave out spin–orbit coupling, which narrows the ground state's gap by 0.08 eV.", "The study in r²SCAN has these doubts. The closed shell at a charge of +1 came out unstable beside a stable open one, from whose structure it wasn't started. So a lower form or spin of it may have been missed, and its energy and levels aren't settled. The hybrid started only from its structures, so a level beside a charge of +1 isn't settled here either.", "With r²SCAN, VASP also relaxed the states that are stable or nearly so in a larger supercell, of 128 atoms whose images lie 13.0 Å apart, and corrected them likewise. That changed their energies by +0.02 eV at +2, +0.01 eV at +1, +0.02 eV at 0 and +0.02 eV at −1. HSE06 wasn't run in that cell, and its energies at those charges are given the same changes.", "As the Fermi level rises through the gap, the defect's charge seems to go from +2 to −1. (+2/−1) isn't settled, and came out 1.09 eV above the valence-band top and 1.81 eV below the conduction-band bottom. It takes more than one electron at once (negative U), and there the charge +1 lies 0.49 eV higher and 0 lies 0.41 eV higher.", "Counting from the valence-band top, the study from r²SCAN's energies, in the same gap, has (+2/−1) at 1.00 eV. Not all of that study's levels are settled.", "At a charge of −1, it has 6 O at 1.82 to 2.19 Å, where W had 6 O at 1.75 to 2.16 Å. At a charge of +2, with one unpaired electron and 91% of the atoms' spin on two O, it has 6 O at 1.83 to 2.18 Å, where W had 5 O at 1.75 to 2.07 Å, and lies 0.6 Å off the site, and one O atom has moved 1.3 Å off its site.", "At a charge of +3 the run of a structure that isn't among the stable ones in r²SCAN didn't finish soundly, and is left out.", "The defect's own relaxation in HSE06 gained 0.05 eV at +2, 0.03 eV at +1, 0.08 eV at 0 and 0.01 eV at −1.", "The following capture's numbers are only for information, and aren't settled, since one of its two states isn't counted as stable. At a charge of 0 the defect can capture an electron from the conduction-band bottom, which frees 2.22 eV. The atoms then move, by 4.0 amu^½ Å in mass-weighted distance, and give 1.52 eV to phonons, so the emission peaks at 0.70 eV. Of that relaxation, 0.35 eV is the correction for the cell's size, mostly for the ions' polarisation beyond it. The motion and its forces are only those within the cell. By the forces that set off that motion, the phonons' mean energy is 55 meV, and so the Huang–Rhys factor is 28. That makes the band 0.68 eV wide at half its height in the cold, and 0.77 eV at 300 K. The two states' parabolas cross 0.08 eV up, which is the classical barrier to capture without light. Any error in HSE06's gap passes into these energies. This capture is at the level (0/−1), 0.68 eV above the valence-band top and 2.22 eV below the conduction-band bottom. That isn't among the levels above, since the state at a charge of 0 misses being stable by 0.41 eV where it comes nearest. In that state, with one unpaired electron and 69% of the atoms' spin on one O, it has 6 O at 1.84 to 2.09 Å, where W had 6 O at 1.75 to 2.16 Å.", "The levels on the other site are only for information, and are from r²SCAN's energies in the first supercell, counted from HSE06's valence-band top. On W2 it costs 0.01 eV more in mid-gap, and has (+3/+2) at 0.19 eV; (+2/−1) at 1.00 eV."]}, "run_times": {"this_property": ["Our DFT code, HSE06 single point with band energies (32 atoms, 3×3×3 k-mesh, bands at 6 k-points): 4.5 min on 16 vCPUs (AMD EPYC).", "Our DFT code, r²SCAN single point with band energies (32 atoms, 54 k-points, bands at 4 k-points): 7 s on 16 vCPUs (AMD EPYC).", "Our DFT code, r²SCAN DFPT Γ-point phonons, permittivity and Born charges with their ground state (32 atoms, 36 k-points, 36-point k-mesh for the density and further k-points of its own for the field's response): 10 s on one H100 GPU.", "Our DFT code, r²SCAN DFPT Γ-point phonons with their ground state (32 atoms, 128 k-points): 2.9 min on 16 vCPUs (AMD EPYC).", "pydefect, finite-size charge corrections, 136 runs: 2 to 4 s each on 4 vCPUs, summing to 6.2 min.", "Its runs, timed or not, include those on the perfect crystal, and the semilocal search for the defect's structures."]}}